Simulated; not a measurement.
{"series": "Ir(CH2CHCHCH2)(Cp)* → Ir(Cp)* + CH2CHCHCH2* (Cp is cyclopentadienyl, C5H5), on the clean faces of conductors", "what_changes": "the face", "about": "These values are gathered from the members' own records, and the series may have further members that aren't given here. A pair of members is compared in the methods that have both. The methods disagree on it if two put it in opposite orders, each by more than any stated margin, and it's otherwise too close to tell if one is within that margin. Signs are counted likewise. A percentage is null where the mean size is within the margin. Agreement between methods doesn't show that they're right.", "quantities": [{"quantity": "the reaction's energy, in eV", "methods_and_checks": ["Plane-wave PAW DFT. rev-vdW-DF2 made the structures and vibrations, from starts that learned potentials proposed, and r²SCAN+rVV10, optB88-vdW and RPBE are single points on those structures. optB88-vdW is close kin to rev-vdW-DF2, so their agreement shows little, and RPBE has no dispersion, so it binds large fragments too weakly. A star marks what is adsorbed. Each fragment is alone in its cell on a clean face, where a film that grows is crowded and rough. Energies are electronic, with no zero-point energy unless they say so. Against 9 binding energies of H, O and small molecules on Ru, Rh and Ir, derived from measurements, the mean absolute error was 0.33 eV (29% of the mean size) in rev-vdW-DF2, 0.49 (43%) in r²SCAN+rVV10, 0.33 (29%) in optB88-vdW and 0.29 (25%) in RPBE. In rev-vdW-DF2, all of them were too strong. RPBE's error is mostly that of NH₃ and two alkanes, which it binds too weakly or not at all. In rev-vdW-DF2, 7 differences between them of over 0.2 eV (0.61 on average) were 25% off, and 100% had the right sign. So rev-vdW-DF2 missed our pass mark (0.2 eV and 25%, with differences under 50% off and 85% right in sign). Trends between faces are barely tested. No measured case had a halogen, a precursor or a large ligand, or was on Mo or a compound. In all 26 whole reactions that were checked against tabulated enthalpies (of metal halides, carbonyls and RuO₄), all four methods put the way from the gaseous precursor to the film too far uphill, by a mean 1.6 to 1.9 eV a molecule (47% to 57% of the mean size). Their spread doesn't show this error, and how it's shared among the steps is unknown."], "members": [{"member": "Ir(100)", "note": "Ir(CH2CHCHCH2)(Cp)* is taken as it lands from the gas, with no full bond from its Ir to the slab. A form with one may be much lower, and may be the one in which it lands on another face.", "rev-vdW-DF2": -4.3, "r²SCAN+rVV10": -4.58, "optB88-vdW": -4.33, "RPBE": -3.98}, {"member": "Ir(111)", "note": "Ir(CH2CHCHCH2)(Cp)* is taken as it lands from the gas, with no full bond from its Ir to the slab. A form with one may be much lower, and may be the one in which it lands on another face.", "rev-vdW-DF2": -3.13, "r²SCAN+rVV10": -3.39, "optB88-vdW": -3.05, "RPBE": -2.45}, {"member": "Ir(211)", "rev-vdW-DF2": -1.85, "r²SCAN+rVV10": -1.88, "optB88-vdW": -1.89, "RPBE": -2.25}], "agreement": {"margin": 0.05, "all methods but RPBE": {"on_each_member's_sign": {"agree": 3, "disagree": 0}, "on_each_pair's_order": {"agree": 3, "disagree": 0}}, "all methods": {"on_each_member's_sign": {"agree": 3, "disagree": 0}, "on_each_pair's_order": {"agree": 3, "disagree": 0}}, "r²SCAN+rVV10 against rev-vdW-DF2": {"on_each_member's_sign": {"agree": 3, "disagree": 0}, "on_each_pair's_order": {"agree": 3, "disagree": 0}, "mean_difference": -0.19, "mean_absolute_difference_as_percent_of_the_mean_size": 6.1, "mean_absolute_difference_in_changes_between_members_as_percent_of_their_mean_size": 10.2}, "optB88-vdW against rev-vdW-DF2": {"on_each_member's_sign": {"agree": 3, "disagree": 0}, "on_each_pair's_order": {"agree": 3, "disagree": 0}, "mean_difference": 0.00333, "mean_absolute_difference_as_percent_of_the_mean_size": 1.6, "mean_absolute_difference_in_changes_between_members_as_percent_of_their_mean_size": 4.9}, "RPBE against rev-vdW-DF2": {"on_each_member's_sign": {"agree": 3, "disagree": 0}, "on_each_pair's_order": {"agree": 3, "disagree": 0}, "mean_difference": 0.2, "mean_absolute_difference_as_percent_of_the_mean_size": 15.1, "mean_absolute_difference_in_changes_between_members_as_percent_of_their_mean_size": 44.1}}}, {"quantity": "the barrier, as the rise from the reactants to the highest of them, the top and the products, in eV", "methods_and_checks": ["Plane-wave PAW DFT. rev-vdW-DF2 made the structures and vibrations, from starts that learned potentials proposed, and r²SCAN+rVV10, optB88-vdW and RPBE are single points on those structures. optB88-vdW is close kin to rev-vdW-DF2, so their agreement shows little, and RPBE has no dispersion, so it binds large fragments too weakly. A star marks what is adsorbed. Each fragment is alone in its cell on a clean face, where a film that grows is crowded and rough. Energies are electronic, with no zero-point energy unless they say so. Against 15 barriers of small molecules on Ru, Rh, Ir and NiAl, derived from measurements (three are those of functionals that match molecular beams, one of them RPBE), the mean absolute error was 0.41 eV (46% of the mean size) in rev-vdW-DF2, 0.50 (55%) in r²SCAN+rVV10, 0.35 (39%) in optB88-vdW and 0.16 (18%) in RPBE. On average rev-vdW-DF2 put the 7 from the gas 0.56 eV (77%) too low, the 5 splittings on the surface 0.29 eV (31%) too low and the 3 recombinations 0.28 eV (22%) too high. In rev-vdW-DF2, 29 differences between them of over 0.2 eV (0.87 on average) were 58% off, and 86% had the right sign. So rev-vdW-DF2 missed our pass mark (0.2 eV and 25%, with differences under 50% off and 85% right in sign). RPBE met it. Trends between faces are barely tested. No measured case had a halogen, a precursor or a large ligand, or was on Mo or a silicide. In all 26 whole reactions that were checked against tabulated enthalpies (of metal halides, carbonyls and RuO₄), all four methods put the way from the gaseous precursor to the film too far uphill, by a mean 1.6 to 1.9 eV a molecule (47% to 57% of the mean size). Their spread doesn't show this error, and how it's shared among the steps is unknown."], "members": [{"member": "Ir(100)", "note": "On the lowest proposed path DFT couldn't converge this step's saddle, so the barrier is only an estimate, which may be too high or too low. Ir(CH2CHCHCH2)(Cp)* is taken as it lands from the gas, with no full bond from its Ir to the slab. A form with one may be much lower, and may be the one in which it lands on another face. ", "r²SCAN+rVV10": 1.72, "RPBE": 1.79}, {"member": "Ir(111)", "note": "On the lowest proposed path DFT couldn't converge this step's saddle, so the barrier is only an estimate, which may be too high or too low. Ir(CH2CHCHCH2)(Cp)* is taken as it lands from the gas, with no full bond from its Ir to the slab. A form with one may be much lower, and may be the one in which it lands on another face.", "rev-vdW-DF2": 0.51, "r²SCAN+rVV10": 0.45, "optB88-vdW": 0.69, "RPBE": 1.1}, {"member": "Ir(211)", "rev-vdW-DF2": 0.16, "r²SCAN+rVV10": 0.16, "optB88-vdW": 0.17, "RPBE": 0.14}]}]}